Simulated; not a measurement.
{"formula": "SrAuScTe3", "space_group": "P2_1/m", "property": "point defect", "of": {"defect": "Te vacancy", "site": ["Te", "2e", 0.7131, 0.25, 0.4595]}, "method": {"name": "HSE06 supercell at one k-point, with the atoms held where r²SCAN+rVV10 left them after a search in PBEsol, and corrected for its size", "program": "VASP 6.6.1, with our DFT code for the band gap and the permittivities, and pydefect 0.10.1 for the correction", "known_error": "Seven anion vacancies' levels were 0.5 eV from measured ones on average."}, "notes": ["The remaining notes are on the crystal's structure and ground state.", "Without spin–orbit coupling, a narrow gap in r²SCAN+rVV10 of a compound of Sb, Te, Hg or Tl can be too wide as well as too narrow.", "With spin–orbit coupling a gap in r²SCAN+rVV10 is usually too narrow, so it needn't be nearer the real one than the gap without."], "caution": "Some of these results are doubtful; see the notes after them.", "values": {"host_band_gap_eV": 0.69, "stable_charges": [0], "further_charges_may_be_stable": true, "transition_levels": []}, "structure": {"cell": {"a": 8.304, "b": 4.259, "c": 10.095, "beta": 104.6}, "sites": [["Sr", "2e", 0.2146, 0.25, 0.2783], ["Au", "2e", 0.0831, 0.25, 0.591], ["Sc", "2e", 0.6816, 0.25, 0.1667], ["Te", "2e", 0.0863, 0.25, 0.8639], ["Te", "2e", 0.5697, 0.25, 0.8614], ["Te", "2e", 0.7131, 0.25, 0.4595]], "relaxed_in": "r²SCAN+rVV10", "starting_structure": "a calculated one from the Alexandria database"}, "ground_state": {"method": "r²SCAN+rVV10", "program": "our DFT code", "energy_above_hull_meV_per_atom": 26, "magnetic_order": "none"}, "notes_on_the_results": {"notes": ["Charges from +2 to 0 were calculated, in a supercell of 48 atoms whose images lie 11.3 Å apart. There, at one mean-value k-point, away from Γ, VASP relaxed eight defect structures with PBEsol, and then, with r²SCAN+rVV10, the best at each charge that the defect held. A relaxation stops, often at its first step in the second functional, once it is predicted to gain under 4 meV more in the first or 8 meV in the second, and that gain is counted. One that runs out of steps may have up to 50 meV left. The size correction (after Kumagai and Oba) uses a static permittivity taken as 15 to 22 by axis. In our DFT code's perturbation theory with r²SCAN a polar vibration is too near zero in frequency to fix the permittivity, and that vibration is taken as real and very soft. That functional gives this crystal a direct gap of only 0.48 eV, so the permittivity is a rough one, from a coarse k-mesh that avoids the points of high symmetry. Of three sites it is on the one that is lowest at a charge of +2, by 0.16 and 0.29 eV in PBEsol. Its other charges were started only there, and on another site its levels may differ.", "VASP then ran HSE06 on one of the defect's structures and on the perfect cell, with the atoms held. Those are the states that were stable in r²SCAN or might become so, and the hybrid hasn't tested any other charge. The valence-band top is the perfect cell's highest level, moved by r²SCAN's step from its k-point to the true top, and the gap of 0.7 eV is HSE06's by our DFT code. These values leave out spin–orbit coupling, which narrows the ground state's gap by 0.10 eV.", "The defect is neutral at every Fermi level, with no level found in the gap. No positive state was found to be stable in the gap. No negative state was found to be stable in the gap.", "Counting from the valence-band top, the study from r²SCAN+rVV10's energies, in the same gap, has no level in the gap.", "At a charge of 0, its 3 nearest Au (at first 2.85 to 3.02 Å away) move by 0.1 to 0.7 Å inwards, its nearest Sc (at first 2.90 Å away) moves about 0.15 Å outwards, and its 2 nearest Sr (at first 3.33 Å away) move by under 0.05 Å on average.", "No run was made at a negative charge, since the search stops where PBEsol shows no level of the defect's own for more electrons, so such a state isn't ruled out."]}, "run_times": {"this_property": ["Our DFT code, r²SCAN single point, 2 runs (12 atoms): 17 s (30 k-points) and 35 s (120 k-points) on 4 vCPUs (AMD EPYC).", "Our DFT code, r²SCAN single point with band energies (12 atoms, 60 k-points, bands at 120 k-points): 22 s on 16 vCPUs (AMD EPYC).", "Our DFT code, r²SCAN single point with band energies, 2 runs (12 atoms, 60 k-points): 21 s (bands at 10 k-points) and 27 s (bands at 21 k-points) on 4 vCPUs (AMD EPYC).", "Our DFT code, HSE06 single point with band energies (12 atoms, 48 k-points, bands at 2 k-points): 7.0 min on 16 vCPUs (Intel Xeon).", "Our DFT code, r²SCAN single point with band energies (12 atoms, 70 k-points, bands at 4 k-points): 31 s on 4 vCPUs (Intel Xeon).", "Our DFT code, r²SCAN DFPT permittivity and Born charges with their ground state (12 atoms, 30 k-points): 3.4 min on 16 vCPUs (Intel Xeon).", "Our DFT code, r²SCAN DFPT Γ-point phonons with their ground state (12 atoms, 30 k-points): 17 min on 16 vCPUs (Intel Xeon).", "pydefect, finite-size charge corrections, 7 runs: 2 to 4 s each on 4 vCPUs (AMD EPYC), summing to 20 s.", "Its runs, timed or not, include those on the perfect crystal, and the semilocal search for the defect's structures."]}}